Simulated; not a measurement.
{"formula": "Mg3(PO4)2", "space_group": "P2_1/c", "property": "relaxed structure and ground state", "method": {"name": "optB86b-vdW", "program": "VASP 6.6.1", "in_general": "The crystal is relaxed with density functional theory in VASP, a plane-wave PAW code, using optB86b-vdW, a nonlocal van der Waals functional, with spin. DFT starts from a learned potential's guess (PET-MAD or PET-OMat) where that lies near the starting structure, and from the starting structure too where the guess goes far. A few collinear magnetic orders are tried wherever a moment survives, and the relaxation keeps the starting symmetry unless such an order lowers it. All this is at 0 K, for perfectly ordered crystals, without zero-point energy, spin–orbit coupling or a Hubbard U. VASP gives the energies, forces and stresses, and our own optimiser moves the atoms and the cell, with the stress corrected for the finite cutoff."}, "structure": {"cell": {"a": 5.11, "b": 8.253, "c": 8.877, "beta": 121.19}, "sites": [["Mg", "2a", 0, 0, 0], ["Mg", "4e", 0.0103, 0.1431, 0.6077], ["P", "4e", 0.3391, 0.6952, 0.3025], ["O", "4e", 0.185, 0.6347, 0.7409], ["O", "4e", 0.1928, 0.5749, 0.1456], ["O", "4e", 0.2652, 0.6452, 0.4447], ["O", "4e", 0.3132, 0.1985, 0.1223]], "relaxed_in": "optB86b-vdW", "starting_structure": "a measured one from the Crystallography Open Database", "before_relaxation": {"space_group": "P2_1/c", "cell": {"a": 5.071, "b": 8.282, "c": 8.832, "beta": 120.93}, "sites": [["Mg", "2a", 0, 0, 0], ["Mg", "4e", 0.0175, 0.1432, 0.6095], ["P", "4e", 0.3359, 0.6946, 0.3004], ["O", "4e", 0.1878, 0.6371, 0.7408], ["O", "4e", 0.1914, 0.5759, 0.1455], ["O", "4e", 0.2599, 0.6446, 0.4411], ["O", "4e", 0.3226, 0.1995, 0.1262]]}}, "values": {"volume_Å3_per_atom": 12.32, "density_g_per_cm3": 2.73, "formation_energy_eV_per_atom": -2.754, "band_gap_eV": 5.2, "least_direct_gap_eV": 5.23, "magnetic_order": "none"}, "measured": ["Measured at 296 K: a = 5.071 Å, b = 8.282 Å, c = 8.832 Å and β = 120.93° (Hong et al., Acta Crystallographica C, 2010; COD 2017953). The relaxed volume is 0.7% larger. In the measured cell, the relaxed fractional coordinates put every atom within 0.05 Å of its measured place."], "notes_on_the_results": {"notes": ["Relaxed Mg₃(PO₄)₂: space group P2_1/c, 26 atoms in the primitive cell, 12.32 Å³ per atom, 2.73 g/cm³", "Neighbours: Mg1 has 6 O (2 at 2.05 and 4 at 2.15 Å) [MgO₆ octahedron, angles 81 to 99°]. Mg2 has 5 O at 1.97 to 2.14 Å. P has 4 O (1 at 1.54, 2 at 1.55 and 1 at 1.56 Å). O1, O2, O3 and O4 have 1 P at 1.54 to 1.56 Å and 2 Mg at 1.97 to 2.15 Å. The shortest Mg–Mg distance is 3.01 Å.", "Formation energy: −2.754 eV per atom, from hcp Mg (space group P6_3/mmc), black P (space group Cmce; measured enthalpies usually start from red P or else from white P, which lies higher) and O₂ molecules.", "Magnetism: no moments survive from a start with parallel spins.", "Band gap (optB86b-vdW): 5.20 eV, indirect, from a point near k = (0, 0, 0.35) to Γ. At their nearest, the two edges' k-points lie 0.29 Å⁻¹ apart. The least direct gap is 5.23 eV, at Γ. Here k is in the reciprocal axes of the conventional cell."]}, "run_times": {"this_calculation": ["VASP, optB86b-vdW single point, 2 runs (26 atoms): 99 s (16 k-points, spin-polarised, light settings) and 2.0 min (60 k-points) on 32 vCPUs (AMD EPYC).", "The learned potential PET-OMat, finite-difference Hessian to precondition DFT's relaxation (26 atoms): 17 s on 4 vCPUs (AMD EPYC).", "VASP, optB86b-vdW relaxation (26 atoms, 16 k-points, 3 steps): 2.7 min on 32 vCPUs (AMD EPYC).", "VASP, optB86b-vdW single point with band energies (26 atoms, 36 k-points, bands at 106 k-points): 4.4 min on 32 vCPUs (AMD EPYC).", "Together these used 5.7 vCPU-hours."]}}